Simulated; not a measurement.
{"formula": "CsIrS2", "space_group": "R-3m", "property": "relaxed structure and formation energy", "method": {"name": "r²SCAN", "program": "dft", "known_error": "On compounds other than oxides and halides in our tests, it missed measured formation enthalpies by 0.06 eV per atom and volumes by 1.6% on average. Its competing phases and elements may have used any of our builds. Put on one zero, their energies agreed within 0.13 meV per atom in nine of ten, but about one magnetic run in fifty ended in another state."}, "notes": ["A learned potential took the relaxation's first steps, and DFT finished it. No distortion of lower symmetry was looked for, except any that an order of spins or orbitals brings, so the crystal may be unstable against one.", "The values with spin–orbit coupling rest on a further run, with no atom moved. All the others leave it out.", "The hull is built from a list of measured and predicted phases of these elements, in the same method. Most of those were relaxed by a learned potential and then loosely by DFT, which in a few left the potential's cell as it was.", "In our tests the cohesive energies of 22 transition metals missed by 0.4 eV per atom on average, and a compound carries its elements' errors in proportion.", "The formation energy is relative to bcc Cs, fcc Ir and orthorhombic S₈.", "Our list of phases has no other structure of this formula, so none was compared.", "The gap in r²SCAN is typically 20 to 30% too narrow, by our tests."], "values": {"formation_energy_eV_per_atom": -0.807, "energy_above_hull_meV_per_atom": 18, "cohesive_energy_eV_per_atom": 4.24, "band_gap_eV": 1.48, "gap_is_direct": false, "least_direct_gap_eV": 1.68, "density_g_per_cm3": 7.21, "volume_Å3_per_atom": 22.4, "magnetic_order": "none", "formation_energy_with_spin_orbit_eV_per_atom": -0.81, "band_gap_with_spin_orbit_eV": 1.5, "least_direct_gap_with_spin_orbit_eV": 1.66, "dimensions_of_bonding": 3, "is_polar": false, "nearest_neighbours_Å": {"Ir–S": 2.43, "Cs–S": 3.37}, "neighbours": {"Cs": "6 S at 3.37 Å", "Ir": "6 S at 2.43 Å [IrS₆ octahedron, angles 78 to 102°]", "S": "3 Ir at 2.43 Å and 3 Cs at 3.37 Å"}, "shortest_distances_of_other_pairs_Å": {"Cs–Cs": 3.76, "Ir–Ir": 3.76}, "lowest_mixture_of_other_formulas": [{"formula": "Cs2Ir3S6", "space_group": "C2/m", "share_of_atoms": 0.825, "formation_energy_eV_per_atom": -0.777, "structure_is_from": "our own calculations"}, {"formula": "Cs2S", "space_group": "Fm-3m", "share_of_atoms": 0.15, "formation_energy_eV_per_atom": -1.229, "structure_is_by_analogy": true}, {"formula": "Ir", "share_of_atoms": 0.025}], "energy_above_that_mixture_meV_per_atom": 18}, "structure": {"cell": {"a": 3.762, "c": 21.933}, "sites": [["Cs", "3a", 0, 0, 0], ["Ir", "3b", 0, 0, 0.5], ["S", "6c", 0, 0, 0.2161]], "relaxed_in": "r²SCAN", "before_relaxation": {"source": "a calculated one from the Alexandria database", "space_group": "R-3m", "cell": {"a": 3.803, "c": 21.817}, "sites": [["Cs", "3a", 0, 0, 0], ["Ir", "3b", 0, 0, 0.5], ["S", "6c", 0, 0, 0.2155]]}}, "notes_on_the_results": {"notes": ["Through its 6 S, Ir shares edges with 6 Ir. That count leaves out Cs.", "The Cs₂S in the mixture lies 5 meV per atom below a measured form, which is in space group Pnma (COD 1525329).", "The relaxed crystal is itself among the listed phases, one from our own calculations.", "No moments survive from a start with parallel spins.", "The band gap is indirect, from a point near k = (0.15, 0, 1.21) to a point near k = (0.26, 0, 0.68). At their nearest, the two edges' k-points lie 0.25 Å⁻¹ apart. The least direct gap lies at a point near k = (0.22, 0, 0.78). Here k is in the reciprocal axes of the conventional cell."]}, "run_times": {"relaxation_and_ground_state": ["The learned potential PET-MAD, first guess at the structure, which DFT may not use (4 atoms): 10 s on 4 vCPUs (Intel Xeon).", "r²SCAN single point, 3 runs (4 atoms): from 4 s (400 k-points) to 7 s (100 k-points, spin-polarised) on 4 vCPUs (Intel Xeon), summing to 16 s.", "r²SCAN relaxation (4 atoms, 100 k-points, 5 steps): 7 s on 4 vCPUs (Intel Xeon).", "r²SCAN single point with band energies, 3 runs (4 atoms, 108 k-points): from 6 s (bands at 24 k-points) to 10 s (bands at 96 k-points) on 4 vCPUs (Intel Xeon), summing to 23 s.", "r²SCAN+SOC single point with band energies (4 atoms, 81 k-points, bands at 13 k-points): 8 s on 4 vCPUs (Intel Xeon).", "Together these used 4.3 vCPU-minutes."]}}